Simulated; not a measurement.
{"formula": "SbSBr", "space_group": "Pnma", "property": "the band gap in LAK, TASK, mTASK or HLE17, semilocal stand-ins for a hybrid", "method": {"name": "a meta-GGA made for gaps, starting from the crystal as relaxed in r²SCAN+rVV10", "program": "VASP 6.6.1", "settings": {"functional": "LAK"}, "run_in": "LAK", "in_general": "Each meta-GGA is self-consistent on the ground state's structure and magnetic order, without spin–orbit coupling. Against measured gaps, our mean signed errors for s–p semiconductors and for insulators over 4.5 eV were: TASK +0.1 and −0.5 eV, mTASK +0.4 and +0.5, LAK −0.2 and −2.4, HLE17 −0.3 and −1.7, and r²SCAN −0.6 and −2.5. All were low for oxides with empty d shells, and TASK averaged −0.7 in oxides and fluorides. VASP gives the levels, and our own scripts find the band edges. Any check in GPAW calls Libxc through a wrapper of our own for LAK and HLE17, and makes some of its PAW files afresh."}, "structure": {"cell": {"a": 8.332, "b": 3.948, "c": 9.774}, "sites": [["Sb", "4c", 0.1199, 0.25, 0.1331], ["S", "4c", 0.339, 0.25, 0.4531], ["Br", "4c", 0.0129, 0.25, 0.6762]], "relaxed_in": "r²SCAN+rVV10", "starting_structure": "a measured one from the Crystallography Open Database"}, "values": {"band_gap_in_LAK_in_eV": 2.19, "excess_of_the_least_direct_gap_over_the_band_gap_in_LAK_in_eV": 0.15}, "notes_on_the_results": {"notes": ["Band gap in LAK, by VASP, on the structure that r²SCAN+rVV10 gave: 2.19 eV, indirect, from a point near k = (0, 0.22, 0) to a point near k = (0.25, 0, 0.33). The least direct gap is 2.34 eV, at a point near k = (0.17, 0, 0.33). Here k is in the reciprocal axes of the conventional cell.", "Band gap in r²SCAN+rVV10 itself, by our DFT code in the ground state: 1.96 eV, indirect, from a point near k = (0, 0.22, 0) to a point near k = (0.25, 0, 0.33)."]}, "run_times": {"this_calculation": ["VASP, LAK ground state and band-edge search (12 atoms, 36 k-points): 7.0 min on 16 vCPUs (AMD EPYC)."]}}